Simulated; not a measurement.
{"formula": "Cu3POSe3", "space_group": "Cm", "property": "point defect", "of": {"defect": "Mg on Cu's site", "site": ["Cu", "4b", 0.1694, 0.282, 0.5932]}, "method": {"name": "HSE06 supercell at one k-point, with the atoms held where r²SCAN left them after a search in PBEsol, and corrected for its size", "program": "VASP 6.6.1, with our DFT code for the band gap and the permittivities, our DFT code for the step to the valence-band top, and pydefect 0.10.1 for the correction", "known_error": "Twenty donors' levels were 0.13 eV from measured ones on average, but the eight deeper than 0.1 eV were 0.3 off and the worst 1.2. Any check of this hybrid's levels against measurement, here or in the notes, used r²SCAN's step from the supercell's highest filled level to the valence-band top. None was repeated with the hybrid's own step, which is used here. That step is calculated in our DFT code, and is taken to be the same in VASP."}, "notes": ["This Mg has its usual valence at a charge of +1, so at −1 the last electrons may be trapped on the host's atoms beside it, or lie in its own 3s shell. Only the nearest neighbours are listed, so longer bonds may be left out.", "The remaining notes are on the crystal's structure and ground state.", "r²SCAN binds monovalent Cu in oxides too weakly against divalent Cu and the metal, by about 0.1 eV for each Cu atom in our test against measurement. So it makes Cu₂O unstable against CuO and Cu, though the real one is stable.", "r²SCAN puts Cu's and Ag's filled d levels too high, so such a compound's gap is typically 0.6 to 1.1 eV too narrow, and can close."], "caution": "Some of these results are doubtful; see the notes after them.", "values": {"host_band_gap_eV": 1.27, "stable_charges": [1, -1], "transition_levels": [{"charges": "+1/-1", "above_valence_band_eV": 0.93, "below_conduction_band_eV": 0.34}]}, "structure": {"cell": {"a": 8.215, "b": 7.454, "c": 6.353, "beta": 129.07}, "sites": [["Cu", "2a", 0, 0, 0], ["Cu", "4b", 0.1694, 0.282, 0.5932], ["P", "2a", 0.6441, 0, 0.1264], ["O", "2a", 0.5835, 0, 0.31], ["Se", "2a", 0.9981, 0, 0.364], ["Se", "4b", 0.0346, 0.264, 0.8372]], "relaxed_in": "r²SCAN", "starting_structure": "a calculated one from the Open Quantum Materials Database"}, "ground_state": {"method": "r²SCAN", "program": "our DFT code", "energy_above_hull_meV_per_atom": 122, "magnetic_order": "none"}, "notes_on_the_results": {"notes": ["Charges from +1 to −1 were calculated, in a supercell of 48 atoms whose images lie 9.9 Å apart. There, at one mean-value k-point, away from Γ, VASP relaxed 13 defect structures with PBEsol, and then, with r²SCAN, the best at each charge that the defect held. A relaxation stops, often at its first step in the second functional, once it is predicted to gain under 4 meV more in the first or 8 meV in the second, and that gain is counted. One that runs out of steps may have up to 50 meV left. The size correction (after Kumagai and Oba) uses a static permittivity of 9.6 to 15.2 by axis. Of two sites it is on the one that is lowest at a charge of +1, by 0.20 eV in PBEsol. Its other charges were started only there, and on another site its levels may differ.", "VASP then ran HSE06 on three of the defect's structures and on the perfect cell, with the atoms held. Those are the states that were stable in r²SCAN or might become so, and the hybrid hasn't tested any other charge. The valence-band top is the perfect cell's highest level, moved by HSE06's own step from its k-point to the true top, and the gap of 1.3 eV is HSE06's by our DFT code. The step from the perfect cell's highest filled level to the valence-band top is 0.46 eV, by two HSE06 runs in our DFT code on r²SCAN's structures: the perfect supercell at its one k-point, and the crystal's own cell on a k-mesh. Having only one k-point shifts that level, usually downwards through the exact exchange, and counting the step from it cancels that error.", "As the Fermi level rises through the gap, the defect's charge goes from +1 to −1. (+1/−1) lies 0.93 eV above the valence-band top and 0.34 eV below the conduction-band bottom. It takes more than one electron at once (negative U), and there the charge 0 lies 0.31 eV higher by a hydrogen-like estimate.", "Counting from the valence-band top, the study from r²SCAN's energies, in the same gap, has (+1/−1) at 0.83 eV.", "At a charge of +1, it has 1 O at 1.96 Å and 3 Se at 2.57 to 2.62 Å, where Cu had 1 O at 2.19 Å and 3 Se at 2.38 to 2.44 Å, and lies 0.3 Å off the site. At a charge of −1, it has 1 O at 1.98 Å and 3 Se at 2.59 to 2.69 Å, where Cu had 1 O at 2.19 Å and 3 Se at 2.38 to 2.44 Å (of which 1 Se is now 3.12 Å away), and lies 1.3 Å off the site, and one Se atom has moved 1.2 Å towards the defect's site.", "At a charge of −1 at least one starting structure didn't settle, or rearranged the whole cell, and is left out."]}, "run_times": {"this_property": ["Our DFT code, r²SCAN single point (8 atoms, 60 k-points): 7 s on 4 vCPUs (Intel Xeon 6975P-C).", "Our DFT code, HSE06 single point with band energies (8 atoms, 5×5×5 k-mesh, bands at 2 k-points): 2.2 min on 16 vCPUs (AMD EPYC).", "Our DFT code, r²SCAN single point with band energies (8 atoms, 128 k-points, bands at 4 k-points): 18 s on 4 vCPUs (Intel Xeon 6975P-C).", "Our DFT code, r²SCAN DFPT Γ-point phonons, permittivity and Born charges with their ground state (8 atoms, 252 k-points, further k-points of its own for the field's response): 2.5 min on 16 vCPUs (AMD EPYC).", "pydefect, finite-size charge corrections, 17 runs: 2 to 3 s each on 4 vCPUs (AMD EPYC), summing to 44 s.", "Our DFT code, HSE06 single point of the perfect supercell for the step to the valence-band top (48 atoms, 1 k-point): 36 s on 16 vCPUs (Intel Xeon).", "Our DFT code, HSE06 single point with band edges for the step to the valence-band top (8 atoms, 150 k-points): 79 s on 16 vCPUs (Intel Xeon).", "Its runs, timed or not, include those on the perfect crystal, and the semilocal search for the defect's structures."]}}